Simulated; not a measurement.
{"material": "amorphous SiO₂/largely crystalline HfO₂ with an oxide layer of 75% Nb and 25% Y", "family": "dipole layers between amorphous silica and largely crystalline hafnia", "design": {"dopant": "Y", "codopant": "Nb", "share": 75}, "added_cations_1e14_per_cm2": {"Nb": 5.44, "Y": 1.81}, "method": "Learned potentials made this structure. NEP89 quenched the two films, and PET-MAD relaxed them, and then, with every mass set to 25 u, melted the middle of the stack at 5000 K, held it at 3200 K for 4.5 ps, cooled it to 1400 K in 9 ps and then to 100 K, and relaxed it. r²SCAN at 500 eV (PAW, Γ point, dipole correction) then relaxed it for up to 12 steps, towards 0.12 eV/Å. Atoms tagged 0 stayed where the potentials put them, and those tagged 2 moved as one body. The undoped stacks' and crystalline oxides' values were calculated beforehand in the DFT code, with the same PAW files. A threshold shift is the vacuum step of a blank, which is the same stack with a layer of HfO₂, less this stack's.", "check_against_measurements": "This method missed its check: for six elements, differences between mean shifts were 0.32 V off, where 0.25 was allowed and predicting no change gives 0.44. That supports a large change's direction, and not its size. The other quantities are unchecked. No measured shift was compared for Nb. Measured with Y alone, in other stacks: −0.14 V for 0.1 nm of its oxide, and −0.22 V for 0.7 nm (Zheng et al., IEEE Transactions on Electron Devices, 2022).", "limits": "There is no silicon channel, gate metal or fixed charge, and the layer was put at the interface by hand. The potentials have no explicit long-range electrostatics. PET-MAD's energies favour large dipoles more than r²SCAN's do, so it probably exaggerates differences between layers. The slab's free faces can set its gap. The melt's height is fixed by an assumed volume for each oxide, which the added thickness mostly repeats.", "note": "This is one small glass. Its step scatters from glass to glass by 0.6 to 1.2 V, depending on the layer, so only the mean of many is a prediction. A state's shares are as the DFT code divides it among the atoms, and another division would give other shares.", "zero_of_the_shifts": "The blank only adds HfO₂ to HfO₂, which should shift nothing, yet its vacuum step lies 0.26 ± 0.05 V from that of the stack with no layer, for an unknown cause. So the zero of these shifts is unsure by about that much, and those from the blank were mostly more negative than the measured ones. This layer's mean shift is negative from the blank and positive from the stack with no layer, so the calculation doesn't show which way it moves a threshold.", "threshold_shift_of_all_cells_V": {"mean": -0.268, "standard_error": 0.062, "cells": 126, "mean_from_the_stack_with_no_layer": 0.007}, "r2SCAN": {"vacuum_step_hafnia_less_silica_eV": -1.355, "slab_gap_eV": 3.331, "highest_filled_state_shares": {"Si": 0.0, "O": 0.96, "Hf": 0.02, "Y": 0.01, "Nb": 0.02}, "lowest_empty_state_shares": {"Si": 0.01, "O": 0.33, "Hf": 0.02, "Y": 0.0, "Nb": 0.64}, "threshold_shift_V": -0.339, "largest_force_left_eV_per_angstrom": 0.076, "dopants": {"Nb": {"effective_coordination_number": 4.54, "oxygen_bond_angstrom": 1.925, "share_of_its_oxygens_on_Si": 0.4, "share_of_its_oxygens_on_Hf": 0.32}, "Y": {"effective_coordination_number": 4.53, "oxygen_bond_angstrom": 2.225, "share_of_its_oxygens_on_Si": 0.33, "share_of_its_oxygens_on_Hf": 0.33}}, "Si_O_Si_bridges": 42, "oxygens_on_one_Si": 12, "O_O_bonds": 0}, "structure_from_the_learned_potentials": {"cell_angstrom": [10.5, 10.5, 30.0], "elements": "Si O O O O O Si O O O O O Si Si O Si O O O Si O O O Si O Si Si Si O O Si Si O Si Si Si O O O Si Si O Si O O Si O O O O O Si O Si O O O O Si O Si O Si O O O O O O O O O O O O O O O Hf Hf O O O O O Hf Hf Hf Hf O O O O O O O Hf O Hf Hf O Hf O Hf Hf O O O O O Hf O O O O O O Hf O O O Hf O O Hf Hf O Hf O O Hf O Hf Hf O Hf O O O O O O Hf Hf Y O Nb O O O Nb O O O O Nb O O O O Nb Nb O Nb O Y O O O O", "tags": "11011111001111111000010010000111011000100000100000101010101000101110011111122212122121211121221121222221222111211212211212111112221221221112221111111111111111111111111111", "positions_angstrom": [[9.377, 1.26, 11.784], [9.224, 6.515, 11.89], [5.498, 1.942, 7.993], [4.838, 8.958, 12.016], [10.332, 1.476, 13.09], [3.85, 7.402, 10.278], [2.543, 6.681, 9.648], [3.63, 5.557, 12.795], [8.62, 5.064, 6.894], [3.021, 6.167, 8.2], [2.76, 3.254, 11.943], [8.142, 1.015, 14.758], [5.261, 7.965, 10.825], [10.115, 5.913, 15.911], [0.929, 7.578, 13.56], [6.94, 3.149, 12.362], [6.366, 6.844, 11.333], [2.45, 4.68, 5.991], [6.457, 4.384, 8.222], [3.416, 8.642, 6.454], [3.221, 0.674, 7.633], [8.111, 5.833, 9.562], [1.993, 8.897, 7.25], [6.089, 3.212, 7.171], [6.883, 3.193, 13.992], [8.752, 9.887, 7.516], [2.376, 6.126, 6.685], [6.188, 8.374, 8.005], [5.011, 3.895, 6.168], [3.851, 1.651, 10.108], [10.41, 6.372, 13.091], [3.939, 2.195, 11.642], [9.232, 0.253, 6.216], [7.827, 6.039, 11.161], [7.151, 2.179, 15.311], [0.744, 7.982, 7.777], [3.233, 3.182, 7.986], [9.786, 8.64, 7.688], [1.206, 7.595, 9.319], [7.53, 5.58, 8.009], [8.826, 3.444, 6.795], [0.48, 1.343, 7.834], [0.002, 1.269, 6.274], [3.533, 9.895, 5.424], [2.163, 5.428, 10.563], [3.462, 3.5, 6.387], [7.404, 2.807, 6.323], [4.726, 8.61, 7.388], [8.807, 0.345, 8.835], [3.287, 2.171, 5.48], [0.426, 4.46, 15.95], [3.953, 1.818, 8.535], [0.587, 7.17, 16.181], [2.821, 0.724, 6.027], [0.895, 5.101, 12.736], [9.991, 2.781, 5.867], [5.423, 2.894, 11.848], [9.069, 2.975, 8.337], [4.568, 10.078, 13.174], [6.768, 6.92, 7.587], [9.789, 1.638, 8.894], [0.836, 6.633, 6.847], [2.383, 4.86, 12.076], [7.237, 9.408, 7.342], [3.799, 0.885, 12.565], [10.222, 1.672, 10.453], [8.072, 2.229, 11.746], [3.229, 7.18, 5.773], [1.272, 0.677, 5.513], [7.282, 4.713, 12.02], [4.765, 4.107, 15.346], [6.064, 8.66, 9.591], [0.933, 5.255, 20.436], [8.085, 2.981, 16.382], [8.852, 1.946, 20.89], [10.006, 5.414, 24.527], [1.949, 5.42, 24.566], [7.517, 3.672, 22.758], [2.372, 1.838, 19.126], [0.801, 0.164, 24.147], [3.813, 7.264, 18.889], [10.043, 3.664, 22.569], [1.95, 8.913, 24.566], [6.196, 8.927, 20.814], [4.75, 5.426, 24.508], [10.306, 0.204, 20.432], [3.381, 8.918, 23.031], [10.169, 3.645, 20.421], [2.556, 5.616, 19.153], [3.63, 8.934, 20.837], [4.752, 1.925, 24.509], [8.914, 7.345, 18.962], [10.043, 7.166, 22.57], [4.792, 7.17, 22.549], [0.69, 3.282, 18.503], [3.63, 1.799, 20.842], [8.634, 5.422, 23.054], [6.026, 6.685, 15.362], [8.633, 1.922, 23.054], [0.801, 7.166, 24.148], [7.519, 7.174, 22.758], [6.042, 0.174, 24.141], [4.75, 8.923, 24.505], [2.31, 8.955, 19.096], [0.802, 3.665, 24.148], [2.263, 0.166, 22.748], [4.79, 3.669, 22.553], [0.913, 1.984, 20.659], [5.843, 2.978, 18.601], [3.699, 5.552, 20.884], [6.043, 3.673, 24.141], [8.851, 0.216, 18.974], [8.897, 8.965, 20.952], [7.19, 5.423, 24.571], [0.878, 8.924, 20.619], [2.265, 3.669, 22.751], [10.006, 8.922, 24.526], [7.643, 9.002, 19.385], [6.367, 0.118, 18.897], [1.952, 1.915, 24.566], [6.2, 5.286, 20.331], [6.043, 7.173, 24.138], [6.472, 7.376, 18.844], [5.807, 1.704, 16.057], [5.122, 7.165, 20.452], [7.648, 5.661, 18.809], [2.412, 9.036, 16.957], [3.382, 1.918, 23.034], [7.193, 1.925, 24.576], [7.515, 0.175, 22.759], [5.004, 3.607, 20.448], [7.19, 8.925, 24.572], [3.381, 5.421, 23.034], [4.975, 0.12, 20.453], [2.262, 7.169, 22.747], [8.633, 8.924, 23.052], [8.899, 5.425, 20.773], [9.499, 6.022, 14.418], [3.388, 3.692, 19.214], [4.79, 0.172, 22.553], [10.01, 1.915, 24.522], [10.041, 0.162, 22.567], [10.317, 7.117, 20.405], [7.469, 1.816, 19.293], [5.488, 5.452, 13.741], [5.238, 8.706, 16.944], [1.951, 8.215, 15.271], [9.35, 9.44, 14.695], [1.253, 7.174, 18.89], [1.161, 0.192, 18.865], [7.781, 9.681, 13.541], [6.193, 1.894, 20.828], [9.056, 5.465, 17.092], [3.385, 7.069, 15.43], [3.32, 2.171, 17.174], [10.279, 0.584, 14.789], [8.741, 10.261, 11.942], [5.984, 5.287, 17.565], [3.44, 5.267, 17.3], [6.072, 0.096, 13.562], [4.935, 6.914, 16.774], [4.57, 3.674, 17.088], [1.328, 10.157, 14.869], [9.87, 3.396, 17.083], [3.808, 9.589, 14.5], [4.273, 0.096, 16.532], [8.674, 3.585, 18.853], [7.277, 8.042, 13.446], [10.415, 1.734, 16.306], [3.684, 0.134, 18.841]]}, "structure_after_r2SCAN": {"cell_angstrom": [10.5, 10.5, 30.0], "elements": "Si O O O O O Si O O O O O Si Si O Si O O O Si O O O Si O Si Si Si O O Si Si O Si Si Si O O O Si Si O Si O O Si O O O O O Si O Si O O O O Si O Si O Si O O O O O O O O O O O O O O O Hf Hf O O O O O Hf Hf Hf Hf O O O O O O O Hf O Hf Hf O Hf O Hf Hf O O O O O Hf O O O O O O Hf O O O Hf O O Hf Hf O Hf O O Hf O Hf Hf O Hf O O O O O O Hf Hf Y O Nb O O O Nb O O O O Nb O O O O Nb Nb O Nb O Y O O O O", "tags": "11011111001111111000010010000111011000100000100000101010101000101110011111122212122121211121221121222221222111211212211212111112221221221112221111111111111111111111111111", "positions_angstrom": [[9.299, 1.286, 11.755], [9.218, 6.586, 11.75], [5.498, 1.942, 7.993], [4.806, 8.963, 11.95], [10.192, 1.617, 13.074], [3.813, 7.404, 10.252], [2.512, 6.674, 9.635], [3.56, 5.628, 12.734], [8.62, 5.064, 6.894], [3.021, 6.167, 8.2], [2.714, 3.276, 11.948], [8.049, 1.032, 14.709], [5.225, 7.95, 10.782], [9.998, 6.02, 15.74], [0.865, 7.658, 13.392], [6.915, 3.186, 12.292], [6.297, 6.786, 11.272], [2.45, 4.68, 5.991], [6.457, 4.384, 8.222], [3.416, 8.642, 6.454], [3.221, 0.674, 7.633], [8.119, 5.846, 9.526], [1.993, 8.897, 7.25], [6.089, 3.212, 7.171], [6.881, 3.219, 13.916], [8.752, 9.887, 7.516], [2.376, 6.126, 6.685], [6.188, 8.374, 8.005], [5.011, 3.895, 6.168], [3.842, 1.681, 10.108], [10.362, 6.434, 12.962], [3.92, 2.257, 11.627], [9.232, 0.253, 6.216], [7.812, 6.063, 11.105], [7.045, 2.193, 15.231], [0.744, 7.982, 7.777], [3.233, 3.182, 7.986], [9.786, 8.64, 7.688], [1.187, 7.597, 9.318], [7.53, 5.58, 8.009], [8.826, 3.444, 6.795], [0.48, 1.343, 7.834], [0.002, 1.269, 6.274], [3.533, 9.895, 5.424], [2.121, 5.409, 10.519], [3.462, 3.5, 6.387], [7.404, 2.807, 6.323], [4.726, 8.61, 7.388], [8.807, 0.345, 8.835], [3.287, 2.171, 5.48], [0.278, 4.55, 15.753], [3.953, 1.818, 8.535], [0.479, 7.256, 16.016], [2.821, 0.724, 6.027], [0.837, 5.137, 12.688], [9.991, 2.781, 5.867], [5.371, 3.03, 11.813], [9.069, 2.975, 8.337], [4.515, 10.063, 13.111], [6.768, 6.92, 7.587], [9.789, 1.638, 8.894], [0.836, 6.633, 6.847], [2.327, 4.882, 12.047], [7.237, 9.408, 7.342], [3.856, 0.94, 12.539], [10.196, 1.684, 10.456], [7.948, 2.189, 11.629], [3.229, 7.18, 5.773], [1.272, 0.677, 5.513], [7.341, 4.726, 11.963], [4.701, 4.182, 15.161], [6.064, 8.661, 9.588], [0.761, 5.402, 20.246], [7.914, 2.958, 16.388], [8.686, 2.07, 20.657], [9.83, 5.552, 24.296], [1.773, 5.558, 24.336], [7.341, 3.81, 22.528], [2.223, 1.97, 18.917], [0.625, 0.303, 23.916], [3.654, 7.371, 18.648], [9.867, 3.802, 22.339], [1.774, 9.052, 24.336], [6.034, 9.056, 20.566], [4.575, 5.564, 24.278], [10.131, 0.346, 20.204], [3.205, 9.057, 22.801], [10.024, 3.786, 20.228], [2.382, 5.73, 18.938], [3.47, 9.055, 20.607], [4.576, 2.064, 24.279], [8.75, 7.473, 18.733], [9.867, 7.304, 22.34], [4.616, 7.309, 22.319], [0.575, 3.479, 18.319], [3.47, 1.919, 20.624], [8.458, 5.56, 22.824], [5.887, 6.816, 15.181], [8.458, 2.06, 22.823], [0.625, 7.305, 23.918], [7.343, 7.312, 22.528], [5.866, 0.312, 23.911], [4.575, 9.062, 24.275], [2.138, 9.086, 18.889], [0.627, 3.804, 23.918], [2.087, 0.304, 22.518], [4.615, 3.807, 22.323], [0.751, 2.124, 20.442], [5.685, 3.119, 18.39], [3.52, 5.704, 20.66], [5.868, 3.811, 23.911], [8.698, 0.35, 18.727], [8.716, 9.108, 20.709], [7.015, 5.562, 24.34], [0.699, 9.066, 20.406], [2.09, 3.807, 22.521], [9.83, 9.06, 24.295], [7.473, 9.137, 19.133], [6.207, 0.265, 18.673], [1.777, 2.054, 24.336], [6.026, 5.424, 20.114], [5.868, 7.312, 23.908], [6.298, 7.493, 18.602], [5.656, 1.753, 15.893], [4.947, 7.3, 20.223], [7.503, 5.786, 18.62], [2.255, 9.167, 16.788], [3.206, 2.057, 22.804], [7.018, 2.063, 24.346], [7.339, 0.314, 22.529], [4.852, 3.736, 20.238], [7.015, 9.063, 24.342], [3.206, 5.559, 22.803], [4.826, 0.258, 20.228], [2.087, 7.307, 22.516], [8.457, 9.063, 22.822], [8.72, 5.579, 20.561], [9.391, 6.118, 14.248], [3.231, 3.816, 19.035], [4.614, 0.31, 22.322], [9.835, 2.054, 24.292], [9.866, 0.3, 22.337], [10.148, 7.262, 20.187], [7.317, 1.955, 19.039], [5.461, 5.518, 13.585], [5.125, 8.852, 16.755], [1.849, 8.313, 15.091], [9.249, 9.456, 14.724], [1.093, 7.305, 18.7], [1.004, 0.333, 18.664], [7.751, 9.629, 13.517], [6.041, 2.031, 20.594], [8.913, 5.561, 16.892], [3.255, 7.166, 15.335], [3.162, 2.297, 16.976], [10.143, 0.67, 14.737], [8.719, 10.275, 11.949], [5.842, 5.406, 17.362], [3.282, 5.35, 17.1], [5.999, -0.033, 13.64], [4.829, 7.049, 16.625], [4.416, 3.793, 16.894], [1.197, 10.257, 14.71], [9.736, 3.522, 16.929], [3.606, 9.581, 14.338], [4.1, 0.204, 16.353], [8.549, 3.745, 18.682], [7.327, 7.976, 13.288], [10.318, 1.846, 16.212], [3.528, 0.263, 18.627]]}, "run_times": ["melt and quench of 2 cells with the learned potential PET-MAD, 64 runs (170 atoms): 3,307 to 7,091 s each on 4 vCPUs (AMD EPYC, Intel Xeon).", "r²SCAN relaxation, 127 runs (170 atoms): 112 to 1,051 s each on 16 vCPUs (AMD EPYC, Intel Xeon).", "HSE06 single point, 4 runs (170 atoms): 429 to 949 s each on 16 vCPUs (AMD EPYC, Intel Xeon)."]}